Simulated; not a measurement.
{"formula": "Ti3ZnN", "space_group": "P6_3/mmc", "property": "optical response and colour of a metal", "method": {"name": "r²SCAN", "program": "dft", "known_error": "In our tests on 21 metals, its reflectance near 633 nm missed the measured one by 4 percentage points in the median, but by 19 to 28 in copper, TiN and AuAl₂, and in an earlier test by 38 in VN."}, "notes": ["The spectrum is that of independent particles, without local fields or spin–orbit coupling. The free electrons' damping isn't calculated, but taken as 0.1 eV. The transitions between bands are smeared by 0.1 eV, and their lifetimes, which would smooth peaks and dips, are left out.", "A reflectance is a flat surface's at normal incidence, and the colour is that of its mirror reflection in daylight. They and ε are means over polarisations. The film is free-standing and has that mean ε, and the sunlight is AM1.5G. The sphere is far smaller than the wavelength, and a value for a range is a mean over photon energy.", "The lowest plasmon is taken as the first energy at which ε₁ rises through zero with an ε₂ under 2, or under 5 if that zero is sharp. The strongest peak of energy loss can lie far higher. Over 8 eV ε₁ often grazes zero, so the plasmon can be many eV wide, and another zero could have counted. Its energy hasn't been tested against measurement."], "values": {"unscreened_plasma_energy_of_free_electrons_eV": 2.63, "least_unscreened_plasma_energy_over_polarisations_eV": 2.19, "polarisation_of_plasmon_and_onset": "along c", "lowest_plasmon_eV": 14.43, "interband_onset_eV": null, "reflectance_percent": {"450 nm": 51, "550 nm": 57, "633 nm": 55, "650 nm": 55}, "permittivity_at_633_nm": {"ε1": 5.2, "ε2": 26}, "interband_ε2": {"0.5 eV": 21, "0.75 eV": 34, "1 eV": 33, "1.25 eV": 25, "1.5 eV": 26, "2 eV": 25, "3 eV": 14, "5 eV": 6.5}, "colour_CIELAB": {"L*": 80, "a*": -4, "b*": 4, "C*": 6}, "sunlight_absorbed_by_an_opaque_piece_percent": 45, "daylight_through_a_10_nm_film_percent": 18, "width_of_hyperbolic_range_eV": 0.0, "absorption_of_a_small_sphere_in_water_um2_per_um3": {"400 to 700 nm": 14, "700 to 1350 nm": 4.1}, "mean_interband_ε2_from_800_to_2500_nm": 28}, "structure": {"cell": {"a": 5.683, "c": 4.876}, "sites": [["Ti", "6h", 0.8324, 0.6648, 0.25], ["Zn", "2c", "1/3", "2/3", 0.25], ["N", "2a", 0, 0, 0]], "relaxed_in": "r²SCAN", "starting_structure": "a calculated one from the Alexandria database"}, "ground_state": {"method": "r²SCAN", "program": "dft", "energy_above_hull_meV_per_atom": 101, "magnetic_order": "none"}, "notes_on_the_results": {"notes": ["The free electrons' plasma energy is 2.63 eV (2.2 across c and 3.3 along c). The plasmon is given for light polarised along c, where the crystal conducts best. That polarisation's ε₁ first rises through zero at 0.51 eV, but with an ε₂ of 19 that is too damped to count as a plasmon. The lowest zero that is sharp, or has little loss, is the plasmon at 14.43 eV.", "Up to 8 eV, the mean ε₂ of the transitions between bands has local peaks of 33 at 0.9 eV and 9.0 at 6.0 eV. For light polarised along c, the ε₂ of the transitions between bands is already over 1 at 0.3 eV, the lowest energy that is looked at, so no onset is given. A clear window, in which it stays under 1 just above the plasmon, is looked for only where the plasmon lies under 5 eV.", "At 633 nm, by axis, ε is 8.1 + 29i across c and −0.72 + 19i along c.", "Between 0.5 and 5 eV, a small sphere of it in water absorbs with its most prominent peak at 4.96 eV, where its cross-section for each volume is 63 μm² per μm³ and ε is 0.46 + 5.7i for the polarisation that absorbs most. The sphere's plasmon needs ε₁ near −3.5 and a small ε₂.", "From 5.94 eV to 6.79 eV, ε₁ is negative for one polarisation and positive for another, and that is the widest of several such stretches. But to count as hyperbolic it has to be larger in size than ε₂ in both, and no such range is 0.05 eV wide. Within that stretch it comes nearest at 6.08 eV, where ε is −1.3 + 8.2i across c and 2.6 + 8.7i along c.", "The remaining notes are on the crystal's structure and ground state.", "The crystal lies 101 meV per atom above another structure of this formula, one from the Materials Project in space group Cmcm."]}, "run_times": {"this_property": ["r²SCAN single point with independent-particle optics (10 atoms, 576 k-points, 127 bands, k·p interpolation between the k-points): 62 s on 4 vCPUs (AMD EPYC)."]}}